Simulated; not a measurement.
{"molecule": "TaCl4(dmp)", "what": "The cross section and rate for the ionisation of tetrachloro(3-dimethylaminopropyl)tantalum by electrons, with its polarisability, in the gas", "formula": "C5H12Cl4NTa", "ligands": {"dmp": "3-dimethylaminopropyl"}, "about": "Each species is calculated as one molecule in vacuum, in its lowest form found. Molecules are chosen to fill series, and some have never been made.", "series": ["The ions of TaCl4X, in the gas"], "method": {"structure": "The lowest form found of the neutral, a singlet, from starts that the learned potential OrbMol-v2 proposed. It was relaxed in ωB97X-D3(BJ), in PySCF.", "cross_section": "The binary-encounter-Bethe (BEB) model of Kim and Rudd (Phys. Rev. A 50, 3954), a formula with no fitted constant, on the binding and kinetic energies of Hartree–Fock orbitals from PySCF 2.15.1. Those are in def2-TZVP. The level with the largest share (97%) of the orbital that ωB97X-D3(BJ)'s ion lacks is moved to ωB97M-V's vertical ionisation energy, as is any that lies above that, and the others keep Hartree–Fock's energies, which are often too deep. The rates depend strongly on those levels, so they're rougher than the peak. It's the total over all the ions that a collision gives, but leaves out excitation followed by autoionisation. Orbitals of like energies are listed together. Atoms beyond Ne have that basis uncontracted, and SBKJC core potentials, after Huo and Kim (Chem. Phys. Lett. 319, 576). Ionisation from those cores is left out.", "on_G₀W₀'s_levels": "The same sum, on ωB97X-D3(BJ)'s orbitals in that basis, with their binding energies from PySCF's G₀W₀ (density-fitted, by analytic continuation), and with no level moved. Each estimates a band of the photoelectron spectrum, without spin–orbit coupling, though beyond about 20 eV a real band often breaks up into satellites. Levels that DFT puts deeper than 40 eV only keep DFT's energies, and are marked so. A level's make-up is Löwdin's, in the free atoms' orbitals.", "dipole_and_polarisability": "ωB97M-V without its VV10 term, in PySCF, with all electrons in x2c-TZVPPall and diffuse functions. The polarisability is the electronic part alone, from the dipole in small static fields."}, "checks_against_measurements": ["On 1 measured peak cross section of a transition metal's compound, BEB on Hartree–Fock's levels is off by 0.30 Å² (2.0%), but that is too few to judge. BEB on G₀W₀'s levels is off by 9.7%.", "The rates, and the cross sections away from the peak, aren't checked.", "On 23 measured first photoelectron bands of transition metals' compounds (mostly closed shells), G₀W₀ is off by a mean of 0.25 eV (2.6%) and at most 0.7 eV, which passes the limit of 5% that was set beforehand. Their deeper levels aren't checked.", "On 16 measured polarisabilities (of hydrides, halides, three metallocenes and OsO4), ωB97M-V is off by a mean of 0.31 Å³ (3.6%), which passes the limit of 6% that was set beforehand, as do its trends. It had no case like this one, so this counts as unchecked."], "vertical_ionisation_energy_eV": {"ωB97M-V": 9.45, "PBE0-D3(BJ)": 9.14, "r²SCAN-D4": 8.95, "B2GP-PLYP-D3(BJ)": 9.28}, "Hartree–Fock_orbitals_[binding_eV,kinetic_eV,electrons]": [[10.7, 32.9, 2, "moved to the ionisation energy"], [11.7, 25.7, 4], [12.0, 32.0, 2], [12.2, 25.6, 2], [12.7, 26.5, 4], [12.9, 30.8, 2], [13.4, 26.2, 4], [13.9, 28.7, 4], [14.0, 24.2, 2], [14.3, 31.1, 2], [14.9, 30.9, 4], [15.0, 28.4, 4], [15.5, 23.9, 2], [15.9, 27.1, 2], [16.4, 27.4, 2], [17.1, 26.8, 2], [17.8, 32.2, 2], [18.7, 28.7, 2], [19.2, 26.9, 2], [22.0, 34.7, 2], [23.8, 37.4, 2], [25.8, 37.4, 2], [26.8, 36.5, 2], [28.9, 16.2, 4], [29.2, 29.8, 2], [29.3, 21.3, 2], [29.8, 15.1, 2], [34.9, 45.6, 2], [52.6, 46.8, 6], [91.7, 36.2, 2], [306.4, 435.9, 10], [425.5, 602.0, 2]], "BEB_cross_section_Å²": {"10 eV": 0.0802, "12 eV": 0.442, "15 eV": 3.03, "20 eV": 9.95, "30 eV": 19.9, "50 eV": 28.4, "70 eV": 30.3, "100 eV": 29.5, "200 eV": 23.4, "500 eV": 13.6, "1000 eV": 8.25}, "its_peak": {"eV": 75, "Å²": 30.3}, "BEB_rate_coefficient_for_Maxwellian_electrons_m³_per_s": {"kT = 2 eV": {"value": 4.7e-16, "with_the_methods'_highest_and_lowest_ionisation_energies": [4.7e-16, 5.4e-16]}, "kT = 3 eV": {"value": 4.6e-15, "with_the_methods'_highest_and_lowest_ionisation_energies": [4.6e-15, 4.9e-15]}, "kT = 5 eV": {"value": 3.4e-14, "with_the_methods'_highest_and_lowest_ionisation_energies": [3.4e-14, 3.5e-14]}, "kT = 10 eV": {"value": 2e-13, "with_the_methods'_highest_and_lowest_ionisation_energies": [2e-13, 2e-13]}}, "on_G₀W₀'s_levels": {"G₀W₀_levels_[binding_eV,kinetic_eV,electrons,make-up]": [[9.6, 33.7, 2, "44% C 2p, 32% Cl 3p"], [10.7, 25.9, 2, "96% Cl 3p"], [10.9, 26.6, 2, "95% Cl 3p"], [10.9, 35.2, 2, "50% Cl 3p, 29% N 2p"], [11.2, 25.1, 2, "95% Cl 3p"], [11.6, 28.2, 6, "64% Cl 3p"], [12.3, 27.6, 4, "58% Cl 3p, 23% C 2p"], [12.7, 28.6, 4, "43% Cl 3p, 32% C 2p"], [12.9, 25.1, 2, "64% Cl 3p"], [13.1, 30.7, 2, "36% Cl 3p, 32% C 2p"], [13.4, 32.3, 2, "33% C 2p, 27% Cl 3p"], [13.7, 28.4, 2, "50% Cl 3p"], [13.8, 29.5, 4, "38% C 2p, 26% Cl 3p"], [14.1, 24.1, 2, "69% Cl 3p"], [14.9, 27.7, 4, "59% C 2p, 30% H 1s"], [15.7, 27.1, 2, "59% C 2p, 27% H 1s"], [16.3, 33.3, 2, "49% C 2p, 21% N 2p"], [17.3, 28.2, 4, "51% C 2p, 21% H 1s"], [19.5, 35.4, 2, "31% H 1s, 29% C 2p"], [20.9, 38.2, 2, "30% H 1s, 29% C 2s"], [22.5, 38.4, 2, "47% C 2s, 25% H 1s"], [23.6, 37.5, 2, "46% C 2s, 29% H 1s"], [24.2, 17.1, 6, "86% Cl 3s"], [24.8, 15.1, 2, "81% Cl 3s"], [25.1, 33.7, 2, "48% C 2s"], [29.6, 46.3, 2, "42% N 2s, 26% C 2s"], [47.4, 46.6, 6, "98% Ta 5p", "DFT's"], [81.9, 36.7, 2, "97% Ta 5s", "DFT's"], [280.4, 435.5, 10, "99% C 1s", "DFT's"], [394.2, 601.5, 2, "100% N 1s", "DFT's"]], "BEB_cross_section_Å²": {"10 eV": 0.0525, "12 eV": 0.958, "15 eV": 5.2, "20 eV": 13.5, "30 eV": 25.0, "50 eV": 33.8, "70 eV": 35.4, "100 eV": 34.1, "200 eV": 26.5, "500 eV": 15.3, "1000 eV": 9.23}, "its_peak": {"eV": 70, "Å²": 35.4}, "BEB_rate_coefficient_for_Maxwellian_electrons_m³_per_s": {"kT = 2 eV": 7.5e-16, "kT = 3 eV": 6.8e-15, "kT = 5 eV": 4.7e-14, "kT = 10 eV": 2.5e-13}, "agreement": "Its first level, at 9.62 eV, is 2% above ωB97M-V's vertical ionisation energy without its spin–orbit shift. Its peak is 17% above that on Hartree–Fock's levels, and its rate at kT = 3 eV is 49% above theirs."}, "in_ωB97M-V": {"dipole_moment_D": 5.05, "mean_polarisability_Å³": 25.0}, "atoms_in_ωB97X-D3(BJ)_Å": "Ta 0.000 0.000 0.000; Cl 1.946 1.018 0.796; Cl -1.944 -1.165 -0.564; Cl -1.206 2.018 -0.054; Cl 0.922 -0.297 -2.064; C 0.646 -1.885 0.890; C 0.014 -2.228 2.231; C -0.011 -0.961 3.065; N -0.724 0.120 2.327; C -0.431 1.406 3.006; C -2.189 -0.095 2.442; H 0.446 -2.655 0.128; H 1.742 -1.803 0.987; H -1.007 -2.616 2.086; H 0.571 -3.011 2.772; H -0.483 -1.098 4.054; H 1.020 -0.612 3.227; H -0.714 1.330 4.069; H -1.004 2.211 2.535; H 0.637 1.635 2.928; H -2.715 0.651 1.834; H -2.492 0.011 3.497; H -2.461 -1.091 2.084", "run_times": ["ωB97X-D3(BJ) relaxations of a neutral species, with its vibrations, and its single points in four functionals and with spin–orbit coupling, and its ions at that structure, its Hartree–Fock orbitals and its dipole in small fields, in PySCF (23 atoms): 2,133 s on 16 vCPUs (AMD EPYC).", "ωB97X-D3(BJ) single points of a neutral and its cation, with the neutral's Hartree–Fock orbitals and G0W0 levels, in PySCF (23 atoms): 577 s on 16 vCPUs (Intel Xeon)."]}